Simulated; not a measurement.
{"formula": "Sc2CrGaC", "space_group": "P4/mmm", "property": "magnetic ground state among collinear orders", "method": {"name": "r²SCAN", "program": "dft", "known_error": "On metals of V to Ni other than oxides and halides in our tests, it told rightly whether a magnet has a net moment or is an antiferromagnet in 82 of 96, made strong magnets' net moments 14% too large on average, and gave moments to 13 of 22 that have no magnetic order. Its competing phases and elements may have used any of our builds. Put on one zero, their energies agreed within 0.13 meV per atom in nine of ten, but about one magnetic run in fifty ended in another state."}, "notes": ["The moments are spins alone, and a site's is that within a sphere whose radius is about 0.4 of its atom's shortest bond.", "r²SCAN puts the magnetic metals Cr, Fe and Co too low in energy beside many of their compounds, so one that has been made can seem unstable, most of all where that element is among its competing phases.", "Plain r²SCAN's moments in the antiferromagnetic metals that we tested were about right where the measured ones are large, but 1 to 2 μB too high where those are about 2 μB or less. Plain r²SCAN also gives moments, small or large, to many metals that have no magnetic order."], "caution": "Some of these results are doubtful; see the notes after them.", "structure": {"cell": {"a": 4.458, "c": 4.021}, "sites": [["Sc", "2e", 0, 0.5, 0.5], ["Cr", "1a", 0, 0, 0], ["Ga", "1c", 0.5, 0.5, 0], ["C", "1b", 0, 0, 0.5]], "relaxed_in": "r²SCAN", "starting_structure": "a calculated one from the Alexandria database"}, "values": {"magnetic_order": "antiferromagnetic", "kind_of_order_is_decided_in_this_method": true, "net_moment_μB_per_formula_unit": 0.0, "site_moments_μB": {"Cr": [2.43, -2.43], "Ga": [0.1, -0.1]}, "list_of_orders": [{"order": "the ground state's order (spins opposed in all of the Cr–Cr pairs at 3.97 Å and none at 4.49 Å)", "energy_meV_per_magnetic_atom": -63}, {"order": "spins opposed in all of the Cr–Cr pairs at 3.97 Å and all at 4.49 Å", "energy_meV_per_magnetic_atom": -30}, {"order": "parallel spins", "energy_meV_per_magnetic_atom": 0}, {"order": "spins opposed in none of the Cr–Cr pairs at 3.97 Å and all at 4.49 Å", "energy_meV_per_magnetic_atom": 25}]}, "ground_state": {"method": "r²SCAN", "program": "dft", "energy_above_hull_meV_per_atom": 45}, "notes_on_the_results": {"notes": ["By their coarse meshes of k-points, the list's energies can be several meV off.", "Spins are opposed in all of the Cr–Cr pairs at 4.02 Å and in none at 4.46 Å. The spins form alternating (001) layers, 4.0 Å apart.", "This is the lowest state found from seven collinear starts. The list's distances and energies, per Cr, are from rougher runs with fewer k-points, on the structure relaxed from parallel spins. With the two compared states relaxed and with the full k-points, this state lies 70 meV per Cr below parallel spins. The list leaves out further states, from +53 up."]}}